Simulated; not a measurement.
{"formula": "KCa2NpO6", "space_group": "R3", "property": "spin–orbit splittings at the band edges", "method": {"name": "r²SCAN with spin–orbit coupling", "program": "dft", "known_error": "In our tests on 11 semiconductors with no atom heavier than tellurium, r²SCAN's split-off energies were typically 5% under the measured ones (in Carrier and Wei, arXiv:cond-mat/0403409), while its gaps are usually too narrow, and its spin splittings have had only one test against measurement (Sakano et al., arXiv:1205.3005)."}, "notes": ["The bands, and so the gap, were made self-consistent with spin–orbit coupling, with no atom moved.", "Coordinates of k are in the reciprocal axes of the conventional cell.", "The remaining notes are on the crystal's structure and ground state.", "Where empty 5f levels set the gap, that in r²SCAN can be far narrower than a hybrid functional's, and we haven't tested it against measurement.", "With spin–orbit coupling a gap in r²SCAN is usually too narrow, so it needn't be nearer the real one than the gap without."], "caution": "Some of these results are doubtful; see the notes after them.", "values": {"r²SCAN_gap_without_the_coupling_eV": 1.53, "r²SCAN_gap_with_the_coupling_eV": 1.24, "valence_top_at": "near k = (0.09, −0.06, 1.5)", "conduction_bottom_at": "near k = (0, 0.25, 0.37)", "valence_spin_splitting_meV": 46, "valence_spin_splitting_coefficient_α_eV_Å": 0.23, "conduction_spin_splitting_meV": 27}, "structure": {"cell": {"a": 5.909, "c": 15.713}, "sites": [["K", "3a", 0, 0, 0], ["Ca", "3a", 0, 0, 0.2128], ["Ca", "3a", 0, 0, 0.7326], ["Np", "3a", 0, 0, 0.5274], ["O", "9b", 0.0389, 0.3637, 0.1289], ["O", "9b", 0.095, 0.7088, 0.2749]], "relaxed_in": "r²SCAN", "starting_structure": "a calculated one from the Alexandria database"}, "ground_state": {"method": "r²SCAN", "program": "dft", "energy_above_hull_meV_per_atom": 72, "magnetic_order": "none"}, "notes_on_the_results": {"notes": ["r²SCAN's gap with the coupling, 1.24 eV, is well under HSE06's with spin–orbit coupling, 2.90, which can make the spin splittings many times too large.", "Without the coupling, the valence edge at the zone-boundary point k = (0, 0, 1.5) has three levels within 421 meV. With it, the second pair of levels there lies 295 meV lower than the first, and the third 625 meV lower. The closest fit to one threefold level has a split-off energy of 383 meV. That doesn't count as a value, since levels so far apart may be unrelated, and fit by chance.", "Without the coupling, the conduction edge isn't a threefold level that lies clear of the other bands, so it gets no split-off energy.", "Spins at the valence edge: the band's two branches lie 46 meV apart. The edge lies 0.101 Å⁻¹ from the zone-boundary point k = (0, 0, 1.5), where time reversal makes them meet, and 12 meV higher than the band there. Near that point they part by 2αk, with a linear coefficient α of 0.23 eV Å across [0 0 1] and next to nothing along it. The spins point towards the point or away from it, in a radial pattern, one way where k lies along [0 0 1] and the other way where it lies across that. Their component along any one axis makes up at most 50% of their squared length, with each direction of k weighted by its splitting squared. Rashba's pattern makes up 0% of the spins' squared length, with the same weights.", "Spins at the conduction edge: the band's two branches lie 27 meV apart. The edge is a valley away from the k-points at which time reversal makes them meet, so it has no linear coefficient."]}, "run_times": {"this_property": ["r²SCAN+SOC single point with band energies (10 atoms, 4×4×4 k-mesh, with a search for the band edges over many further k-points): 88 s on 16 vCPUs (Intel Xeon)."]}}